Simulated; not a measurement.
{"film": "ScSi", "face": "ScSi(010)", "precursor": "ScCl3", "co_reactants": ["Si2H6"], "about": "A calculated cycle of thermal atomic layer deposition (ALD), in growth on one face of the film itself, so it says nothing of nucleation on another material. Its values are calculated, and use a measurement only where they say so. The precursor and the process may never have been tried, and volatility wasn't calculated. * marks an adsorbed species, (g) a gas and (s) a solid. Formulas show which atoms are joined, and no multiple bonds.", "caveat": "In rev-vdW-DF2's tests of this slab with Cl, CO and an adatom, a finer k-mesh than the energies' moved an energy of adsorption by up to 0.01 eV (0.6%), a wider cell (where the site was the same) by 0.007 eV (0.3%), and more held layers by 0.02 eV (1.1%), where the percentages are of those energies' mean size. Its low work function can bring the program's warning of density in the vacuum, but 7.5 Å more vacuum moved the energies of HN(CH₃)₂, CH₃ and Br by at most 0.001 eV (0.1% of their binding).", "series": ["Thermal ALD on ScSi(010) with Si2H6, in which the metal's precursor changes", "Thermal ALD on ScSi(010) from ScCl3, in which the co-reactant changes", "Thermal ALD from ScCl3 and Si2H6, in which the film or its face changes"], "conditions": "ScCl3 at 10 Pa for 2 s, then Si2H6 at 100 Pa for 10 s, each followed by 5 s in vacuum. Single ScCl3 units are in equilibrium with larger molecules, which are taken to land as such units with no barrier.", "method": {"slab": "The slab was cut from the crystal at rev-vdW-DF2's lattice (a = 3.975, b = 9.870, c = 3.658 Å), and is 7.6 Å thick, with its lowest 50% of atoms held and Sc and Si outermost. In rev-vdW-DF2 it had the lowest surface energy of 26 endings of 9 low-index faces that aren't polar, each in its smallest cell, at chemical potentials midway between those of the film's equilibria with its two neighbouring solids.", "dft": "Plane-wave PAW DFT in our DFT code. Each adsorbed fragment and each step was calculated alone on a slab about 11 to 14 Å wide. Learned potentials proposed poses and paths, and rev-vdW-DF2 gave the structures and the adsorbates' harmonic vibrations. r²SCAN+rVV10, optB88-vdW and RPBE are single points on those. optB88-vdW is close kin to rev-vdW-DF2, so their agreement shows little. RPBE has no dispersion, and can leave a molecule unbound on those structures, which acts as a false barrier to its landing, so its kinetics means little for bulky precursors.", "network": "The steps were listed by rule: the loss of each ligand, the scissions of small fragments, chosen transfers of H and of ligands, and the ways to volatile products. A step outside that list may be faster. A metal complex or silane that any of our cycles doses is taken only in the pose in which it lands, even where a step makes it on the face. Some have a form that is lower by 0.2 to about 2 eV, so such a step can be far too slow.", "rates": "Harmonic transition-state theory, on the adsorbates' own modes less a saddle's lowest, with those under 50 cm⁻¹ raised to that, and ideal gases with their full entropy. There's no tunnelling, and equivalent paths count once. Diffusion and a molecule's landing in its adsorbed state are assumed to have no barrier. An atom joins or leaves a solid, with no barrier, as a bare adatom. On a flat face a lone one usually lies well above the solid, so the last ligand may leave more easily at a real step or island. A metal atom can also do so with one of the face's O, as at a kink, and in a further run with one halogen. Either can give etching, which may or may not be real. Where DFT's layers of a compound film's own elements, or of Al or Zn, gather into islands, atoms also pass straight between those and the solids, which can speed etching as well as growth, though a step's values are a lone adatom's. Other atoms first have to leave theirs.", "simulation": "Our own mean-field rate equations, with 15 sites a nm² and nothing fitted to measurements, ran from the clean face for up to 100 cycles. Residues can go on building up for thousands, so even a growth that isn't marked as still changing may later fall, or stop. By-products never return, one with a metal, Si or B but no C or H leaves no faster than its vapour pressure in that functional allows (where it isn't also a reactant, and the calculated solids and 100 Pa of O2 can make it up; RPBE's is often many powers of ten above the others', and can give false etching), and the face keeps its structure. In a cycle, residues stay on top and block the face, and a solid that their chemical potentials favour is only noted. The precursor was also run by itself, on the steps that all its cycles on this face share, and once more with its metal's carbides, nitrides, oxides and phosphides free to grow and one atomic layer of the film within reach. Any carbon of its own can also become graphite, with no barrier, in a third such run, and in no other. In those three its own O, and its N except on a nitride, are crowded as its other fragments are. No other solid has a surface of its own, so the model can miss the growth of an oxide that ends a real window. The cycles ended sooner only where they repeated exactly, or were very slow to integrate. Any others are marked as still changing if their deposit varied by over 5% plus 0.005 atoms a nm² in the last 30, unless they swing. A swing's mean can depend on the time steps. The metal and each calculated compound of the film's two elements can grow, with no barrier to nucleation or to mixing, though a bare metal atom reaches a compound only through its pure solid, and one atomic layer of the earlier film can react in each cycle, or in the whole of a reactant's run by itself. Many windows rest on that depth. Si or B that nothing takes up stays adsorbed, so its dose limits itself by assumption. Bare foreign adatoms that are under 1e-20 a site name no solid, unless the face also holds islands of them, or bare carbon chains.", "crowding": "A fragment's binding weakens as in DFT's layers of it, or of one with the same two or more atoms other than H, and steeply beyond the densest, which a small cell can make too sharp for a large ligand. Any other, and NH3, is raised by the layer's spreading pressure times its van der Waals footprint, and if it's volatile by at most its binding. Any attraction in DFT's layers is left out, unless single atoms gather into islands. A gas with a calculated vapour pressure counts as volatile above 1e-4 Pa, a sharp switch that can itself start or stop the growth. Only this cycle's own layers lend their curves, so another cycle on this face may crowd the same fragment differently. A molecule that may lie on top of the layer takes almost no room, so one that evaporates slowly can pile up past a layer. A metal complex's saddle is raised as its reactants are, and any other by the mean of its two sides. There are no hydrogen bonds between unlike species, so NH3 and H2O are hindered too much. In 5678 of our rev-vdW-DF2 calculations of a fragment or a saddle in a layer of another, made after this rule was chosen, the mean rise was 0.52 eV, and 0.80 eV by this rule, whose mean error was 0.50 eV (77% of the rises' mean size). 40% of those layers were of O, CO, Cl or F, and 75% on pure metals. A full layer can jam, since a step's products need their whole size in it, which can give a false lack of growth. Growth can be very sensitive to those sizes: making one residue 7% smaller cut one cycle's a hundredfold, and giving fragments that differ only in H their own sizes, in place of one, moved some onsets by over 200 K, in several functionals alike. The model also assumes that H crowds only H, that bare metal atoms crowd only each other, that a co-reactant's own O, N, halogen, Si, B, Al or Zn species crowd only each other (but for O beside a halide or oxide precursor), and that all the rest crowd each other. In DFT's layers those groups do crowd each other. The assumption stands in for a real layer's defects and for reactions on top of it, so the groups' amounts can add up to more than a real face holds. One further run has a single group."}, "checks_against_measurements": ["This model missed our pass mark against published processes (70% of each outcome right, and temperatures within 50 K, better than guessing their median and 75% in order). So did an earlier version, whose cases guided its changes. It ran at its own doses, on flat faces, and is fitted to no case, but wasn't built blind to any. Growth counted, self-limited or not, at any temperature that the paper tried, unless one foreign solid stayed favoured. The figures are rev-vdW-DF2's. Its new cases are too few for a pass. Of 6 processes that grew the metal, it grew it in 3, but all of those are just old cases with one more dose. In 6 that grew an oxide or a nitride, it grew no metal, but nothing else either. For 7 precursors, its temperatures of decomposition were a mean 219 K from the published ones (42% of the absolute temperature; +162 K with its sign), or 120 K (23%; +40 K) if their carbon can become graphite, against 85 K for guessing their median. Many of the published ones are only upper bounds, and one is disputed. On the old cases, which are no test of the changes, it grew the metal in 19 of the 24 that did (RPBE in 4, and rev-vdW-DF2 in 2 if every adsorbate crowds every other), and wrongly in 3 of the 11 that didn't. It was off by 78 K (16%; +58 K) in 18 lowest reported temperatures of growth, against 47 K for guessing, and by 267 K (50%; +255 K) in 8 of decomposition, or 126 K (24%; +37 K) with graphite, against 86 K. Temperatures outside 50 to 650 °C count as those ends, and without graphite 9 of the 15 precursors didn't decompose below 650 °C. Most of the processes that grew the metal burn the ligands of Ru, Rh or Ir, and none confirms the model's growth from a chloride, or of a silicide or an aluminide.", "The model also missed our pass mark on published processes for Co, Cu, Ni, Pt, W and four nitrides, with no silicide or aluminide among them. They were listed beforehand, but the model was then changed after runs on closely related cycles, and a few weren't calculated. In rev-vdW-DF2 it grew the metal in 13 of 15 that did (7 if every adsorbate crowds every other, and 4 in RPBE), though two of those were only a Cu precursor's own decomposition. The count stayed at 13 until more of nitrogen's steps were added, which made it 14, but that came after these results had been seen, so the gain is no test. It grew the metal in just 2 of 12 more that had been set aside as poorer tests. It grew a conducting nitride in 2 of 10 that did, and only from 450 °C. Of 28 that gave an oxide, another nitride or nothing, it wrongly grew the conductor in 11 (4 with that crowding), and nothing in 14. With O₂ or O₃ as the only co-reactant, all 12 processes of Co, Cu, Ni and W really gave oxides, but it gave the metal in 7. It was off by a mean 122 K (23% of the absolute temperature; +89 K with its sign) in 11 lowest reported temperatures of growth, most of all on the nitrides, against 79 K for guessing their median. In 11 temperatures of decomposition, many only bounds and none on Cu or Ni, it was off by 264 K (51%; +264 K), or 135 K (26%; +84 K) with graphite, against 66 K. Those figures count as 650 °C the 2 that didn't grow below that, and the 7 that didn't decompose (1 with graphite).", "Against the tabulated enthalpies of 26 whole reactions of 12 precursors (halides, carbonyls and RuO₄), for each molecule of precursor, the mean absolute error was 1.57 eV (47% of the mean size) in rev-vdW-DF2, 1.59 (47%) in r²SCAN+rVV10, 1.94 (57%) in optB88-vdW and 1.76 (52%) in RPBE. Every one was too far uphill in every method, so the methods' spread doesn't show this error. VASP repeated three of them in all but RPBE, and was a further 0.05 to 0.36 eV uphill (2% to 13% of the error). In rev-vdW-DF2, 93 differences between them of over 0.3 eV (5.1 on average) were 15% off, and 95% had the right sign. So rev-vdW-DF2 missed our pass mark (0.5 eV and 15%). For 3 that burn two precursors' ligands, the mean absolute error was 5.53 eV (8.9% of the mean size) in rev-vdW-DF2, 4.46 (7.1%) in r²SCAN+rVV10, 5.67 (9.1%) in optB88-vdW and 4.88 (7.8%) in RPBE. So rev-vdW-DF2 missed our pass mark (the same).", "Against 15 barriers of small molecules on Ru, Rh, Ir and NiAl, derived from measurements (three are those of functionals that match molecular beams, one of them RPBE), the mean absolute error was 0.41 eV (46% of the mean size) in rev-vdW-DF2, 0.50 (55%) in r²SCAN+rVV10, 0.35 (39%) in optB88-vdW and 0.16 (18%) in RPBE. On average rev-vdW-DF2 put the 7 from the gas 0.56 eV (77%) too low, the 5 splittings on the surface 0.29 eV (31%) too low and the 3 recombinations 0.28 eV (22%) too high. In rev-vdW-DF2, 29 differences between them of over 0.2 eV (0.87 on average) were 58% off, and 86% had the right sign. So rev-vdW-DF2 missed our pass mark (0.2 eV and 25%, with differences under 50% off and 85% right in sign). RPBE met it. Trends between faces are barely tested. No measured case had a halogen, a precursor or a large ligand, or was on Mo or a silicide.", "Against 9 binding energies of H, O and small molecules on Ru, Rh and Ir, derived from measurements, the mean absolute error was 0.33 eV (29% of the mean size) in rev-vdW-DF2, 0.49 (43%) in r²SCAN+rVV10, 0.33 (29%) in optB88-vdW and 0.29 (25%) in RPBE. In rev-vdW-DF2, all of them were too strong. RPBE's error is mostly that of NH₃ and two alkanes, which it binds too weakly or not at all. In rev-vdW-DF2, 7 differences between them of over 0.2 eV (0.61 on average) were 25% off, and 100% had the right sign. So rev-vdW-DF2 missed our pass mark (0.2 eV and 25%, with differences under 50% off and 85% right in sign). Trends between faces are barely tested. No measured case had a halogen, a precursor or a large ligand, or was on Mo or a compound."], "this_network": {"fragments": 26, "steps": {"with a saddle": 18, "with no saddle on their lowest proposed path": 6, "with an estimated top": 5, "dropped, since a fragment of theirs falls apart by itself": 4, "left out for want of a value": 3}, "layers": 6, "left_out": ["ScCl2* + H* → ScCl* + HCl*", "SiCl* + H* → HCl* + Si*", "SiHCl* → SiCl* + H*"]}, "how_steps_are_given": "Each functional's list is the reaction energy and the barrier (electronic, in eV), and log10 of the rate constant per second at 200, 300 and 400 °C. All are for the bare face, and count from reactants that lie apart, so crowding changes them. A rate is the constant times each reactant's coverage, and a landing's is for one site at its dose's pressure. The bonds and the prefactor are rev-vdW-DF2's, and the prefactor goes with the electronic barrier at 300 °C. The lists of fastest steps rank only scissions, chosen transfers and desorption, and not additions or most other reverse steps, which may be faster.", "cycle": {"simulation": "rev-vdW-DF2's at 575 °C", "outcome": "self-limited growth", "its last cycle's balance for each Sc atom, to two figures, without traces but with side reactions, which an endless supply of gas can make huge": "0.41 [ScCl3]2(g) + 0.17 ScCl3(g) + 1.2 Si2H6(g) → ScSi(s) + 1.5 SiCl2(g) + 3.8 H2(g)", "route": "One closed route along that cycle's net flows, for one unit of ScSi. Others run beside it, so its net reaction needn't be the balance.", "net": {"reaction": "1/2 [ScCl3]2(g) + 5/4 Si2H6(g) → ScSi(s) + 3/2 SiCl2(g) + 15/4 H2(g)", "electronic energy, and free energy at 200, 300 and 400 °C with each gas at 1 bar, in eV": {"rev-vdW-DF2": [2.95, 0.86, 0.47, 0.08], "r²SCAN+rVV10": [3.6, 1.51, 1.13, 0.74], "optB88-vdW": [3.19, 1.1, 0.71, 0.32], "RPBE": [3.29, 1.2, 0.81, 0.42]}, "agreement": "The functionals agree on the sign at 300 °C, where they differ by up to 0.66 eV, or 85% of its mean size.", "by_other_methods": {"about": "Enthalpy at 298 K, partly from measurement. The gases and the solid's free atoms are in each method, in Gaussians, with rev-vdW-DF2's vibrations. The atoms condense by their elements' measured enthalpies of sublimation (CRC Handbook, 2000), and a compound forms from its elements in rev-vdW-DF2. It has no spin–orbit coupling, whose lowering of a heavy atom would put deposition further downhill. No rate or simulation uses it. Against the tabulated enthalpies of 12 reductions of gaseous halides and oxides by H₂, the mean absolute error was 0.46 eV (20% of the mean size) in ωB97M-V, 0.55 (23%) in ωB97M(2) and 0.35 (15%) in CCSD(T). So ωB97M-V missed our pass mark (0.5 eV and 15%). On the 26 reactions by which the slabs' methods were checked, the mean absolute error was 0.72 eV (21% of the mean size) in ωB97M-V, 0.85 (25%) in ωB97M(2) and 0.32 (9.4%) in CCSD(T). On the 3 that burn ligands, the mean absolute error was 1.68 eV (2.7% of the mean size) in ωB97M-V, 1.68 (2.7%) in ωB97M(2) and 0.32 (2.1%) in CCSD(T) (on the 1 that gave a value). No scored case had Rh or Ir.", "enthalpy_at_25_°C_eV": {"CCSD(T)": 3.15, "ωB97M-V": 2.75, "ωB97M(2)": 2.97}}}, "doses": [{"dose": "ScCl3", "sum": "1/2 [ScCl3]2(g) + 3 Cl* + 3/2 Si* → ScCl3* + 3/2 SiCl2(g)", "steps": [{"step": "[ScCl3]2(g) → 2 ScCl3*", "times": "1/2", "rev-vdW-DF2": [-5.98, 0.0, 3.7, 3.6, 3.6], "r²SCAN+rVV10": [-6.32, 0.0, 3.7, 3.6, 3.6], "optB88-vdW": [-6.2, 0.0, 3.7, 3.6, 3.6], "RPBE": [-4.17, 0.0, 3.7, 3.5, 2.4]}, {"step": "Cl* + Si* → SiCl*", "times": "3/2", "rev-vdW-DF2": [1.16, 1.19, -0.1, 2.1, 3.6], "r²SCAN+rVV10": [1.39, 1.39, -2.0, 0.5, 2.3], "optB88-vdW": [1.19, 1.19, -0.2, 2.0, 3.6], "RPBE": [1.32, 1.32, -1.2, 1.2, 2.9], "bonds_at_the_saddle": "Si–Cl 3.17 Å", "log10_prefactor": 12.5}, {"step": "SiCl* + Cl* → SiCl2*", "times": "3/2", "rev-vdW-DF2": [1.14, 1.16, 0.0, 2.2, 3.7], "r²SCAN+rVV10": [1.32, 1.34, -1.8, 0.7, 2.4], "optB88-vdW": [1.2, 1.21, -0.4, 1.8, 3.4], "RPBE": [1.27, 1.27, -1.0, 1.3, 3.0], "bonds_at_the_saddle": "Si–Cl 2.60 Å", "log10_prefactor": 12.4}, {"step": "SiCl2* → SiCl2(g)", "times": "3/2", "rev-vdW-DF2": [3.24, 3.24, -17.0, -11.2, -7.1], "r²SCAN+rVV10": [3.43, 3.43, -19.1, -12.9, -8.6], "optB88-vdW": [3.29, 3.29, -17.5, -11.6, -7.5], "RPBE": [2.38, 2.38, -7.9, -3.7, -0.7], "log10_prefactor": 17.3}]}, {"dose": "Si2H6", "sum": "ScCl3* + 5/4 Si2H6(g) → ScSi(s) + 15/4 H2(g) + 3 Cl* + 3/2 Si*", "steps": [{"step": "ScCl3* → ScCl2* + Cl*", "rev-vdW-DF2": [0.64, 0.79, 4.4, 5.9, 6.9], "r²SCAN+rVV10": [0.55, 0.75, 4.8, 6.2, 7.2], "optB88-vdW": [0.62, 0.76, 4.8, 6.2, 7.2], "RPBE": [0.51, 0.73, 5.1, 6.4, 7.4], "bonds_at_the_saddle": "Sc–Cl 3.71 Å", "log10_prefactor": 12.8}, {"step": "Si2H6(g) → Si2H6*", "times": "5/4", "rev-vdW-DF2": [-1.84, 0.0, 5.0, 5.0, 4.9], "r²SCAN+rVV10": [-1.93, 0.0, 5.0, 5.0, 4.9], "optB88-vdW": [-1.88, 0.0, 5.0, 5.0, 4.9], "RPBE": [-0.96, 0.0, 5.0, 5.0, 4.9]}, {"step": "ScCl2* → ScCl* + Cl*", "note": "Its lowest proposed path had no saddle. Any further barrier is the height of a pose on that path over the lowest one.", "rev-vdW-DF2": [0.8, 0.93, 3.4, 5.2, 6.4], "r²SCAN+rVV10": [0.85, 0.99, 2.7, 4.6, 6.0], "optB88-vdW": [0.8, 0.93, 3.4, 5.2, 6.4], "RPBE": [0.77, 0.93, 3.3, 5.1, 6.4], "log10_prefactor": 13.3}, {"step": "Si2H6* → SiH3SiH2* + H*", "times": "5/4", "rev-vdW-DF2": [-0.35, 0.22, 11.2, 11.5, 11.8], "r²SCAN+rVV10": [-0.36, 0.27, 10.7, 11.1, 11.4], "optB88-vdW": [-0.38, 0.26, 10.7, 11.1, 11.5], "RPBE": [-0.38, 0.26, 10.7, 11.1, 11.4], "bonds_at_the_saddle": "Si–H 2.04 Å", "log10_prefactor": 13.5}, {"step": "SiH3SiH2* → SiH2* + SiH3*", "times": "5/4", "rev-vdW-DF2": [-0.04, 0.67, 6.1, 7.1, 7.9], "r²SCAN+rVV10": [-0.05, 0.7, 5.7, 6.9, 7.7], "optB88-vdW": [0.02, 0.8, 4.6, 6.0, 6.9], "RPBE": [-0.07, 0.84, 4.2, 5.6, 6.6], "bonds_at_the_saddle": "Si–Si 2.65 Å", "log10_prefactor": 13.0}, {"step": "ScCl* → Sc* + Cl*", "rev-vdW-DF2": [0.58, 0.74, 4.8, 6.1, 7.1], "r²SCAN+rVV10": [0.74, 0.84, 3.7, 5.3, 6.4], "optB88-vdW": [0.58, 0.74, 4.8, 6.2, 7.2], "RPBE": [0.58, 0.75, 4.7, 6.1, 7.1], "bonds_at_the_saddle": "Sc–Cl 3.53 Å", "log10_prefactor": 12.7}, {"step": "SiH3* → SiH2* + H*", "times": "5/4", "rev-vdW-DF2": [-0.17, 0.23, 10.7, 10.9, 11.1], "r²SCAN+rVV10": [-0.18, 0.24, 10.5, 10.8, 11.0], "optB88-vdW": [-0.1, 0.31, 9.8, 10.2, 10.5], "RPBE": [-0.03, 0.41, 8.7, 9.3, 9.7], "bonds_at_the_saddle": "Si–H 1.97 Å", "log10_prefactor": 12.9}, {"step": "SiH2* → SiH* + H*", "times": "5/2", "rev-vdW-DF2": [-0.46, 0.2, 11.2, 11.6, 11.8], "r²SCAN+rVV10": [0.22, 11.0, 11.4, 11.7], "optB88-vdW": [-0.5, 0.22, 11.1, 11.5, 11.7], "RPBE": [-0.5, 0.22, 11.0, 11.4, 11.7], "bonds_at_the_saddle": "Si–H 2.05 Å", "log10_prefactor": 13.3}, {"step": "SiH* → Si* + H*", "times": "5/2", "rev-vdW-DF2": [-0.17, 0.4, 9.0, 9.7, 10.2], "r²SCAN+rVV10": [-0.24, 0.42, 8.8, 9.5, 10.1], "optB88-vdW": [-0.21, 0.41, 8.9, 9.6, 10.1], "RPBE": [-0.25, 0.41, 8.9, 9.6, 10.2], "bonds_at_the_saddle": "Si–H 2.40 Å", "log10_prefactor": 13.2}, {"step": "2 H* → H2*", "times": "15/4", "rev-vdW-DF2": [0.55, 1.13, 2.1, 4.2, 5.7], "r²SCAN+rVV10": [0.62, 1.21, 1.3, 3.5, 5.1], "optB88-vdW": [0.6, 1.19, 1.5, 3.7, 5.2], "RPBE": [0.55, 1.19, 1.5, 3.7, 5.2], "bonds_at_the_saddle": "H–H 1.36 Å", "log10_prefactor": 14.1}, {"step": "H2* → H2(g)", "times": "15/4", "rev-vdW-DF2": [0.22, 0.22, 11.9, 12.1, 12.3], "r²SCAN+rVV10": [0.24, 0.24, 11.7, 11.9, 12.1], "optB88-vdW": [0.22, 0.22, 11.8, 12.1, 12.2], "RPBE": [0.05, 0.05, 13.0, 13.1, 13.1], "log10_prefactor": 14.0}, {"step": "Sc* → Sc(s)", "reaction_energy_eV": {"rev-vdW-DF2": -1.38, "r²SCAN+rVV10": -1.45, "optB88-vdW": -1.35, "RPBE": -1.39}}, {"step": "Sc(s) + Si* → ScSi(s)", "reaction_energy_eV": {"rev-vdW-DF2": -1.31, "r²SCAN+rVV10": -1.31, "optB88-vdW": -1.24, "RPBE": -1.1}}]}]}, "competing_reactions": {"fastest_steps_of_each_reactant_and_ligand": {"ScCl3*": [{"step": "ScCl3* → ScCl2* + Cl*", "values": "as above"}, {"step": "ScCl3* + SiH3* → ScCl2* + SiH3Cl*", "note": "Its lowest proposed path had no saddle. Any further barrier is the height of a pose on that path over the lowest one.", "rev-vdW-DF2": [2.17, 2.39, -12.6, -8.1, -5.0], "r²SCAN+rVV10": [2.17, 2.45, -13.2, -8.6, -5.4], "optB88-vdW": [2.31, 2.47, -13.4, -8.8, -5.5], "RPBE": [2.1, 2.39, -12.5, -8.1, -4.9], "log10_prefactor": 12.9}, {"step": "ScCl3* + Si* → ScCl2* + SiCl*", "rev-vdW-DF2": [1.8, 2.54, -14.0, -9.3, -6.0], "r²SCAN+rVV10": [1.94, 2.84, -17.2, -12.0, -8.2], "optB88-vdW": [1.81, 2.59, -14.5, -9.7, -6.3], "RPBE": [1.83, 2.69, -15.6, -10.6, -7.1], "bonds_at_the_saddle": "Sc–Cl 4.10 Å, Cl–Si 2.54 Å", "log10_prefactor": 13.1}, {"step": "ScCl3* → ScCl3(g)", "rev-vdW-DF2": [3.99, 3.99, -24.1, -16.9, -11.8], "r²SCAN+rVV10": [4.23, 4.23, -26.6, -18.9, -13.6], "optB88-vdW": [4.13, 4.13, -25.5, -18.1, -12.8], "RPBE": [2.87, 2.87, -12.1, -7.0, -3.4], "log10_prefactor": 18.2}], "Si2H6*": [{"step": "Si2H6* → SiH3SiH2* + H*", "values": "as above"}, {"step": "Si2H6* → 2 SiH3*", "rev-vdW-DF2": [-0.21, 8.1, 9.0, 9.7], "r²SCAN+rVV10": [-0.23, 0.62, 7.0, 8.1, 8.9], "optB88-vdW": [-0.27, 8.1, 9.1, 9.7], "RPBE": [-0.43, 0.45, 8.8, 9.7, 10.2], "bonds_at_the_saddle": "Si–Si 3.72 Å", "log10_prefactor": 13.6}, {"step": "Si2H6* → Si2H6(g)", "rev-vdW-DF2": [1.84, 1.84, -2.3, 1.1, 3.5], "r²SCAN+rVV10": [1.93, 1.93, -3.2, 0.4, 2.9], "optB88-vdW": [1.88, 1.88, -2.7, 0.8, 3.2], "RPBE": [0.96, 0.96, 7.0, 8.8, 10.1], "log10_prefactor": 17.3}]}, "the_precursor_alone": {"about": "One dose and purge of the precursor on the clean face at 400 °C, in rev-vdW-DF2's simulation.", "gases_given_off_less_taken_up_per_nm2": {"[ScCl3]2(g)": -1.4, "ScCl3(g)": -0.012}, "left_on_each_nm2": {"ScCl3*": 2.7}, "one_of_its_routes": "[ScCl3]2(g) → 2 ScCl3*", "steps": [{"step": "[ScCl3]2(g) → 2 ScCl3*", "values": "as above"}]}, "by_thermodynamics": {"about": "Each reactant's most favourable overall reaction by itself or with the film, whatever its rate, among the calculated solids and this network's gases, by rev-vdW-DF2's free energy at 300 °C.", "ScCl3": {"reaction": "[ScCl3]2(g) → 2 ScCl3(s)", "electronic energy, and free energy at 200, 300 and 400 °C with each gas at 1 bar, in eV": {"rev-vdW-DF2": [-2.75, -1.5, -1.25, -1.01], "r²SCAN+rVV10": [-3.13, -1.87, -1.63, -1.38], "optB88-vdW": [-3.13, -1.88, -1.63, -1.39], "RPBE": [-0.75, 0.51, 0.75, 1.0]}, "agreement": "The functionals disagree on the sign at 300 °C, where they differ by up to 2.38 eV, or 181% of its mean size."}, "Si2H6": {"reaction": "Si2H6(g) → 2 Si(s) + 3 H2(g)", "electronic energy, and free energy at 200, 300 and 400 °C with each gas at 1 bar, in eV": {"rev-vdW-DF2": [-0.58, -1.56, -1.74, -1.92], "r²SCAN+rVV10": [-0.48, -1.46, -1.64, -1.82], "optB88-vdW": [-1.49, -1.67, -1.86], "RPBE": [-0.12, -1.1, -1.28, -1.46]}}}, "decomposition_in_the_gas": {"method": "Single points in Gaussian bases in our DFT code, on PBE0-D3(BJ) structures, for the single steps that a search with the learned potential OrbMol-v2 found likeliest. Saddles have transition-state theory's rates, and bonds that break without one a ceiling, from rejoining at every collision. The rates are for 10 Pa of the vapour in 100 Pa of N2, and are forward ones alone, so less is lost where the products rejoin. Surfaces, chains and routes of several steps aren't counted, and can be far faster. Against 5 measured rates of silanes' and aluminium alkyls' eliminations at high pressure, the rates were off by a mean factor of 18.1 in ωB97M-V, 19.8 in PBE0-D3(BJ) and 86.0 in r²SCAN-D4. As free-energy barriers, in ωB97M-V, 8 differences between them of over 0.2 eV (0.68 on average) were 29% off, and 100% had the right sign. So ωB97M-V missed our pass mark (tenfold, with differences under 50% off and 85% right in sign). No transition metal's rate was checked, nor the slowing at low pressure. These rates aren't in the simulation.", "ScCl3": {"fastest_at_400_°C": "ScCl3 → ScCl2 + Cl", "doubts": ["Some of these results are doubtful; see the notes after them."], "log10 of the calculated channels' forward rate per second at 200, 300 and 400 °C": {"ωB97M-V": [-44.1, -33.1, -25.4], "PBE0-D3(BJ)": [-44.3, -33.2, -25.5], "r²SCAN-D4": [-45.4, -34.1, -26.3], "ωB97M(2)": [-45.1, -33.9, -26.1], "CCSD(T)": [-46.0, -34.6, -26.7]}, "notes_on_the_results": {"doubts": ["These are the rates of the route through single ScCl3 alone, and neither the vapour's rate nor a ceiling on it: at 300 °C it's mostly oligomers, which may decompose far faster by themselves.", "The splitting of Sc2Cl6 isn't counted as decomposition. In ωB97M-V, under 0.1% of the formula units in 10 Pa are single ScCl3 at 100 °C, and 5.1% at 400 °C. The total lacks their reactions with each other, and the oligomers' own channels."]}}, "Si2H6": {"fastest_at_400_°C": "Si2H6 → SiH4 + SiH2", "doubts": ["Some of these results are doubtful; see the notes after them."], "log10 of the calculated channels' forward rate per second at 200, 300 and 400 °C": {"ωB97M-V": [-7.6, -3.8, -1.2], "PBE0-D3(BJ)": [-9.8, -5.4, -2.5], "r²SCAN-D4": [-9.9, -5.5, -2.6], "ωB97M(2)": [-8.0, -4.1, -1.5], "CCSD(T)": [-8.0, -4.1, -1.5]}, "notes_on_the_results": {"doubts": ["This molecule is one of the check's. At 327 °C and high pressure, ωB97M-V's rate for single molecules is 25 times too fast."]}}}}, "simulated_growth": {"about": "Simulated every 25 °C. Growth is the metal's atoms a nm² in the last cycle, and counts from 0.15. It's unlimited, as in chemical vapour deposition, if it's over 30 or if a dose of the precursor by itself still deposits over a quarter as much after 200 to 1,900 s of it, on the shared steps, which lack any traps or routes that this cycle's add. That deposit may then still be changing, by tenfold or more. What one reactant deposits otherwise is named at about that share, and etching is a net loss of the metal. Such rates assume an endless supply of gas. Self-limited growth needn't be saturated, since the cycle may clear the residues that stop a reactant by itself. A window is where growth is self-limited, the metal's share of the deposit is within 9 at.% of the film's, the precursor doesn't go on depositing with its residues, and no foreign solid is named. One is named only if it's favoured at the end of every dose (in unlimited growth, of the precursor's), among the elements and the incomplete set of compounds, nearly all binary, that were calculated. The face also has to hold over one atom a nm² of each of its foreign elements, even if only in whole ligands, so a solid may be favoured within a window too. Of several, the one that gains most for each of its atoms is named, though another may be more stable. All four functionals put every checked deposition from a halide, a carbonyl or RuO4 too far uphill, by about half of its enthalpy's mean size, so a lack of growth, or etching, may be false even where they agree.", "doubt": "In rev-vdW-DF2 ScCl3's dose is over 10,000 times its vapour pressure at 50 to 350 °C, so it would probably just condense there. The model doesn't let it, so any growth there may be false.", "rev-vdW-DF2": {"°C": [100, 150, 200, 250, 300, 350, 400], "Sc in a cycle": [0, 0, 0, 0, 0, 0, 0], "Si in a cycle": [0, 0, 0, 0, 0, 0, 0], "Sc from the precursor alone": [0, 0, 0, 0, 0, 0, 0], "at_400_°C_where_the_cycles_give_no_growth": {"left_on_each_nm2": {"Si*": 18, "ScCl3*": 2.7}, "most_limiting_step": "ScCl* → Sc* + Cl*, in the dose and purge of Si2H6. Its barrier on the bare face is 0.74 eV. Made ten times faster both ways, it raises the growth a few cycles later from 4.4e-05 to 0.00031, the most of 9 tried that pile up no residue. Over the last 20 of 200 more cycles the mean growth is 6e-05 with that haste, and 2.3e-05 without. It makes a bare adatom, which real growth may not need."}}, "r²SCAN+rVV10": {"°C": [100, 150, 200, 250, 300, 350, 400], "Sc in a cycle": [0, 0, 0, 0, 0, 0, 0], "Si in a cycle": [0, 0, 0, 0, 0, 0, 0], "Sc from the precursor alone": [0, 0, 0, 0, 0, 0, 0], "at_400_°C_where_the_cycles_give_no_growth": {"left_on_each_nm2": {"Si*": 16, "ScCl3*": 2.7}, "most_limiting_step": "ScCl* → Sc* + Cl*, in the dose and purge of Si2H6. Its barrier on the bare face is 0.84 eV. Made ten times faster both ways, it raises the growth a few cycles later from 9.6e-06 to 6.9e-05, the most of 9 tried that pile up no residue. Over the last 20 of 200 more cycles the mean growth is 1.4e-05 with that haste, and 5e-06 without. It makes a bare adatom, which real growth may not need."}}, "optB88-vdW": {"°C": [100, 150, 200, 250, 300, 350, 400], "Sc in a cycle": [0, 0, 0, 0, 0, 0, 0], "Si in a cycle": [0, 0, 0, 0, 0, 0, 0], "Sc from the precursor alone": [0, 0, 0, 0, 0, 0, 0], "at_400_°C_where_the_cycles_give_no_growth": {"left_on_each_nm2": {"Si*": 16, "ScCl3*": 2.7}, "most_limiting_step": "ScCl* → Sc* + Cl*, in the dose and purge of Si2H6. Its barrier on the bare face is 0.74 eV. Made ten times faster both ways, it raises the growth a few cycles later from 3.9e-05 to 0.00028, the most of 11 tried that pile up no residue. Over the last 20 of 200 more cycles the mean growth is 5.6e-05 with that haste, and 2e-05 without. It makes a bare adatom, which real growth may not need."}}, "RPBE": {"°C": [100, 150, 200, 250, 300, 350, 400], "Sc in a cycle": [0, 0, 0, 0, 0, 0, 0.013], "Si in a cycle": [0, 0, 0, 0, 0, 0, 0.013], "Sc from the precursor alone": [0, 0, 0, 0, 0, 0.012, 0.021], "at_400_°C_where_the_cycles_give_no_growth": {"left_on_each_nm2": {"Si*": 14, "Cl*": 2.3, "ScCl3*": 0.25}, "most_limiting_step": "SiCl2* → SiCl2(g), in the dose and purge of ScCl3. Its barrier on the bare face is 2.38 eV. Made ten times faster both ways, it raises the growth a few cycles later from 0.013 to 0.033, the most of 11 tried that pile up no residue. Over the last 20 of 200 more cycles the mean growth is 0.034 with that haste, and 0.013 without."}}, "rev-vdW-DF2, if every adsorbate crowds every other": {"50 to 650 °C": "no growth of ScSi"}, "rev-vdW-DF2, if a metal atom can join or leave the film with one halogen, as at a kink": {"50 to 450 °C": "no growth of ScSi", "475 to 650 °C": "self-limited growth"}}, "one_simulated_cycle": {"about": "Cycle 8 of rev-vdW-DF2's simulation at 575 °C, on each nm². Only the largest amounts are given.", "doses": [{"dose": "ScCl3", "gases_given_off_less_taken_up": {"SiCl2(g)": 0.53, "ScCl3(g)": -0.38, "[ScCl3]2(g)": -0.15}, "left_after_its_purge": {"Si*": 17, "ScCl3*": 1.6, "Cl*": 1.5}, "change_in_solids": {"ScSi(s)": 0.11}}, {"dose": "Si2H6", "gases_given_off_less_taken_up": {"H2(g)": 1.3, "Si2H6(g)": -0.44, "ScCl3(g)": 0.32}, "left_after_its_purge": {"Si*": 17, "Cl*": 2.2, "ScCl3*": 1.0}, "change_in_solids": {"ScSi(s)": 0.24}}]}, "simulated_window_up_to_400_°C": {"rev-vdW-DF2": "none", "r²SCAN+rVV10": "none", "optB88-vdW": "none", "RPBE": "none", "agreement": "No functional has one.", "rev-vdW-DF2, if every adsorbate crowds every other": "none", "rev-vdW-DF2, if the steps whose tops weren't found have no barrier": "none", "rev-vdW-DF2, if a metal atom can join or leave the film with one halogen, as at a kink": "none"}}